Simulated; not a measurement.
{"formula": "Ba6Sb3IBr2", "space_group": "C2/m", "property": "relaxed structure and formation energy", "method": {"name": "r²SCAN+rVV10", "program": "dft"}, "notes": ["A learned potential took the relaxation's first steps, and DFT finished it. No distortion of lower symmetry was looked for, except any that an order of spins or orbitals brings, so the crystal may be unstable against one.", "The values with spin–orbit coupling rest on a further run, with no atom moved. All the others leave it out.", "The hull is built from a list of measured and predicted phases of these elements, in the same method. Most of those were relaxed by a learned potential and then loosely by DFT, which in a few left the potential's cell as it was.", "A label such as Ba1 counts that element's sites, in the structure's order.", "Our list of phases has no other structure of this formula, so none was compared.", "Without spin–orbit coupling, a narrow gap in r²SCAN+rVV10 of a compound of Sb, Te, Hg or Tl can be too wide as well as too narrow.", "With spin–orbit coupling a gap in r²SCAN+rVV10 is usually too narrow, so it needn't be nearer the real one than the gap without."], "structure": {"cell": {"a": 21.368, "b": 5.021, "c": 9.769, "beta": 100.93}, "sites": [["Ba", "4i", 0.163, 0, 0.0936], ["Ba", "4i", 0.1731, 0, 0.5752], ["Ba", "4i", 0.4968, 0, 0.7662], ["Sb", "2a", 0, 0, 0], ["Sb", "4i", 0.3344, 0, 0.6672], ["I", "2c", 0, 0, 0.5], ["Br", "4i", 0.3325, 0, 0.1654]], "relaxed_in": "r²SCAN+rVV10", "before_relaxation": {"source": "a calculated one from the Alexandria database", "space_group": "C2/m", "cell": {"a": 21.841, "b": 5.049, "c": 10.019, "beta": 102.41}, "sites": [["Ba", "4i", 0.1618, 0, 0.0956], ["Ba", "4i", 0.174, 0, 0.5724], ["Ba", "4i", 0.4957, 0, 0.7683], ["Sb", "2a", 0, 0, 0], ["Sb", "4i", 0.3343, 0, 0.6673], ["I", "2c", 0, 0, 0.5], ["Br", "4i", 0.3321, 0, 0.1653]]}}, "values": {"formation_energy_eV_per_atom": -1.747, "energy_above_hull_meV_per_atom": 29, "cohesive_energy_eV_per_atom": 3.93, "band_gap_eV": 1.13, "gap_is_direct": false, "least_direct_gap_eV": 1.16, "density_g_per_cm3": 4.76, "volume_Å3_per_atom": 42.88, "magnetic_order": "none", "formation_energy_with_spin_orbit_eV_per_atom": -1.746, "band_gap_with_spin_orbit_eV": 0.98, "least_direct_gap_with_spin_orbit_eV": 1.1, "dimensions_of_bonding": 3, "is_polar": false, "nearest_neighbours_Å": {"Ba–Sb": 3.39, "Ba–Br": 3.56, "Ba–I": 3.62}, "neighbours": {"Ba1": "3 Sb (2 at 3.42 and 1 at 3.43 Å) and 3 Br (1 at 3.56 and 2 at 3.58 Å)", "Ba2": "3 Sb (1 at 3.39 and 2 at 3.43 Å), 2 Br at 3.59 Å and 1 I at 3.63 Å", "Ba3": "3 Sb (2 at 3.39 and 1 at 3.42 Å), 1 Br at 3.58 Å and 2 I at 3.62 Å", "Sb1 and Sb2": "6 Ba at 3.39 to 3.43 Å [octahedron, angles 84 to 96°]", "I": "6 Ba (4 at 3.62 and 2 at 3.63 Å) [IBa₆ octahedron]", "Br": "6 Ba (1 at 3.56, 3 at 3.58 and 2 at 3.59 Å) [BrBa₆ octahedron]"}, "lowest_mixture_of_other_formulas": [{"formula": "Ba5Sb3Br", "space_group": "P6_3/mcm", "share_of_atoms": 0.75, "formation_energy_eV_per_atom": -1.577, "structure_is_by_analogy": true}, {"formula": "BaIBr", "space_group": "Pnma", "share_of_atoms": 0.25, "formation_energy_eV_per_atom": -2.372, "structure_is_from": "the Materials Project"}], "energy_above_that_mixture_meV_per_atom": 29}, "notes_on_the_results": {"notes": ["Through its 3 Br, Ba1 shares edges with 3 Ba, and corners with 9 Ba (Ba–Br–Ba 88 to 180°). Through its 1 I and 2 Br, Ba2 shares edges with 3 Ba, and corners with 9 Ba (Ba–Br/I–Ba 88 to 180°). Through its 2 I and 1 Br, Ba3 shares edges with 3 Ba, and corners with 9 Ba (Ba–Br/I–Ba 88 to 180°). That count leaves out Sb.", "The formation energy is relative to bcc Ba, rhombohedral Sb, solid I₂ and solid Br₂.", "No moments survive from a start with parallel spins.", "The band gap is indirect, from Γ to the zone-boundary point k = (1, 0, 0). At their nearest, the two edges' k-points lie 0.30 Å⁻¹ apart. The least direct gap lies at the zone-boundary point k = (1, 0, 0). Here k is in the reciprocal axes of the conventional cell."], "on_the_method": {"known_error": "On compounds with a large volume per atom in our tests, it missed measured formation enthalpies by 0.06 eV per atom and volumes by 1.7% on average. Its competing phases and elements may have used any of our builds. Put on one zero, their energies agreed within 0.13 meV per atom in nine of ten, but about one magnetic run in fifty ended in another state."}}, "run_times": {"relaxation_and_ground_state": ["The learned potential PET-MAD, first guess at the structure, which DFT may not use (12 atoms): 14 s on 4 vCPUs (AMD EPYC).", "r²SCAN+rVV10 single point, 2 runs (12 atoms): 16 s (15 k-points) and 37 s (25 k-points, spin-polarised) on 4 vCPUs (Intel Xeon).", "r²SCAN+rVV10 relaxation, 2 runs (12 atoms): 6 s (80 k-points, 2 steps) and 7 s (25 k-points, 6 steps) on 16 vCPUs (AMD EPYC).", "r²SCAN+rVV10 single point with band energies, 2 runs (12 atoms, 25 k-points): 4 s (bands at 20 k-points) and 6 s (bands at 55 k-points) on 16 vCPUs (AMD EPYC).", "r²SCAN+rVV10+SOC single point with band energies, 2 runs (12 atoms, 15 k-points): 16 s (bands at 10 k-points) and 26 s (with a search for the band edges over many further k-points) on 16 vCPUs (Intel Xeon).", "Together these used 22 vCPU-minutes."]}}